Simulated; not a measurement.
{"formula": "TlGaCr2O8", "space_group": "P-3m1", "property": "band gap", "method": {"name": "HSE06, without phonons or spin–orbit coupling, but for the values that name the coupling", "program": "dft", "known_error": "We have no test on chromates, and in our tests on 35 oxides of other early transition metals with wide gaps, HSE06 lay 1.0 eV above the measured edge of absorption on average."}, "notes": ["The chromate ion also absorbs light below this gap, by an excitation within the ion, so the gap is no edge of absorption.", "The change that spin–orbit coupling makes to the gap is from HSE06 made self-consistent with it."], "values": {"band_gap_eV": 3.89, "gap_type": "indirect, but nearly direct", "valence_top_at": "Γ", "conduction_bottom_at": "L", "least_direct_gap_eV": 3.92, "least_direct_gap_at": "A", "band_gap_with_spin_orbit_eV": 3.88, "gap_type_with_spin_orbit": "direct, or nearly so", "least_direct_gap_with_spin_orbit_eV": 3.88}, "structure": {"cell": {"a": 5.404, "c": 7.384}, "sites": [["Tl", "1a", 0, 0, 0], ["Ga", "1b", 0, 0, 0.5], ["Cr", "2d", "1/3", "2/3", 0.2713], ["O", "2d", "1/3", "2/3", 0.0547], ["O", "6i", 0.1658, 0.8342, 0.3411]], "relaxed_in": "r²SCAN", "starting_structure": "a calculated one from the Alexandria database"}, "ground_state": {"method": "r²SCAN", "program": "dft", "energy_above_hull_meV_per_atom": 13, "band_gap_eV": 2.82, "band_gap_with_spin_orbit_eV": 2.81, "magnetic_order": "none"}, "notes_on_the_results": {"notes": ["The remaining notes are on the crystal's structure and ground state.", "The crystal lies 13 meV per atom above another structure of this formula, one from our own calculations in space group C2/m."]}, "run_times": {"this_property": ["HSE06 single point with band energies, 2 runs (12 atoms): 11 s (18 k-points, bands at 2 k-points) and 24 s (75 k-points, bands at 5 k-points) on 16 vCPUs (Intel Xeon).", "HSE06+SOC single point with band energies (12 atoms, 18 k-points, bands at 2 k-points): 91 s on 16 vCPUs (Intel Xeon).", "Together these used 34 vCPU-minutes."]}}